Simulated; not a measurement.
{"formula": "Ag2CdF6", "space_group": "P-1", "property": "effective masses", "method": {"name": "r²SCAN without spin–orbit coupling or phonons, as the bare bands' conductivity masses, averaged over each edge's carriers at 300 K", "program": "The DFT code and BoltzTraP2 26.3.1"}, "notes": ["A carrier's mass is the harmonic mean over directions.", "The distance to the next band is the least at one k-point, among the states within 0.1 eV of the edge.", "The moments are held in their order, which a real crystal may have lost at 300 K. Another order, even of nearly the same energy, can halve or double a heavy mass.", "Values are capped at 50 mₑ. A heavier mass is only rough, and the interpolation's noise can make it far too light.", "The remaining notes are on the crystal's structure and ground state.", "r²SCAN can choose the wrong magnetic order, or give one to a crystal that really has none."], "caution": "Some of these results are doubtful; see the notes after them.", "values": {"electron_mass_mₑ": 21, "electron_masses_by_direction_mₑ": {"at 6° from [10−1]": 10, "at 29° from the normal to the bc plane": 29, "at 6° from the normal to the ac plane": "over 50"}, "electron_density_of_states_mass_mₑ": 15, "effective_density_of_conduction_states_at_300_K_per_cm3": 1.5e+21, "distance_to_the_next_conduction_band_of_its_spin_eV": 0.01, "hole_mass_mₑ": 8.3, "hole_masses_by_direction_mₑ": {"along a": 3.2, "at 18° from c": 30, "at 9° from the normal to the ac plane": "over 50"}, "hole_density_of_states_mass_mₑ": 11, "effective_density_of_valence_states_at_300_K_per_cm3": 8.8e+20, "distance_to_the_next_valence_band_of_its_spin_eV": 0.0}, "structure": {"cell": {"a": 3.915, "b": 5.48, "c": 6.228, "alpha": 104.42, "beta": 105.38, "gamma": 98.21}, "sites": [["Ag", "2i", 0.3501, 0.3338, 0.6688], ["Cd", "1a", 0, 0, 0], ["F", "2i", 0.1305, 0.8883, 0.3332], ["F", "2i", 0.1932, 0.3894, 0.3284], ["F", "2i", 0.4704, 0.7584, 0.0123]], "relaxed_in": "r²SCAN", "starting_structure": "a calculated one from the Alexandria database"}, "ground_state": {"method": "r²SCAN", "program": "dft", "energy_above_hull_meV_per_atom": 48, "magnetic_order": "antiferromagnetic"}, "notes_on_the_results": {"notes": ["Electrons: 10.1 mₑ at 6° from [10−1], 28.8 at 29° from the normal to the bc plane and 110 at 6° from the normal to the ac plane, with a harmonic mean of 20.9. Their density-of-states mass, with all bands and valleys, is 15.5 mₑ. At the edge's own wavevector, the next band of its spin lies 0.15 eV higher. Among the states within 0.1 eV of the edge, that vertical distance falls to about 0.01 eV.", "Holes: 3.20 mₑ along a, 30.0 at 18° from c and 58 at 9° from the normal to the ac plane, with a harmonic mean of 8.26. Their density-of-states mass, with all bands and valleys, is 10.7 mₑ. At the edge's own wavevector, the next band of its spin lies 0.10 eV lower. Among the states within 0.1 eV of the edge, that vertical distance falls to zero.", "The gap of these bands, 1.11 eV, is well under HSE06's, 2.86, so their edges may be other states than the real ones, or have other shapes.", "The magnetic cell is twice as large as the crystal's primitive cell. That folds the bands, so the next band can be the same one, brought from another wavevector.", "The remaining notes are on the crystal's structure and ground state.", "The crystal's relaxation began in space group C2/m with 9 atoms in the primitive cell, and didn't keep that symmetry.", "A non-collinear magnetic order, of which none was calculated, is likely to be lower.", "Without a U, the gap in r²SCAN of a compound with moments on an open d shell can be several times too narrow."], "on_the_method": {"known_error": "We have no test on magnets or on bands as narrow as its electrons' and holes', whose masses depend strongly on the functional, and whose real carriers often hop as small polarons."}}, "run_times": {"this_property": ["r²SCAN single point with band energies, 2 runs (18 atoms, 180 k-points, spin-polarised): 95 s (bands at 2 k-points) and 2.9 min (bands at 127 k-points) on 4 vCPUs (Intel Xeon).", "r²SCAN single point with band energies, 3 runs (18 atoms, 180 k-points, spin-polarised): from 30 s to 44 s (both of those: bands at 320 k-points) on 16 vCPUs (Intel Xeon), summing to 1.9 min.", "BoltzTraP2, band interpolation and Boltzmann transport (18 atoms, 16 bands, 398 irreducible k-points): 14 s on 4 vCPUs (AMD EPYC).", "Together these used 48 vCPU-minutes."]}}